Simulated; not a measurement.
{"formula": "C17H14N2O4", "space_group": "P-1", "property": "band gap", "method": {"name": "HSE06, without phonons or spin–orbit coupling, but for the values that name the coupling", "program": "dft", "known_error": ""}, "notes": ["HSE06's band edges were sought on its k-mesh, at points where the ground state's bands lie at or near their edges, and where its own levels pointed to a narrower gap. So a place that symmetry doesn't fix is usually taken from those bands, and is only rough.", "Coordinates of k are in the reciprocal axes of the conventional cell."], "structure": {"cell": {"a": 6.339, "b": 7.086, "c": 15.904, "alpha": 86.34, "beta": 79.4, "gamma": 70.94}, "sites": [["C", "2i", 0.017, 0.438, 0.1637], ["C", "2i", 0.0669, 0.2578, 0.4454], ["C", "2i", 0.0921, 0.97, 0.6415], ["C", "2i", 0.0935, 0.6395, 0.8873], ["C", "2i", 0.0945, 0.4843, 0.7564], ["C", "2i", 0.116, 0.0552, 0.3231], ["C", "2i", 0.1404, 0.8934, 0.1847], ["C", "2i", 0.1964, 0.1702, 0.3696], ["C", "2i", 0.2131, 0.8732, 0.5662], ["C", "2i", 0.2405, 0.9711, 0.2394], ["C", "2i", 0.2539, 0.8211, 0.1052], ["C", "2i", 0.3158, 0.638, 0.8569], ["C", "2i", 0.3162, 0.4827, 0.7255], ["C", "2i", 0.4239, 0.5616, 0.7769], ["C", "2i", 0.43, 0.0989, 0.8723], ["C", "2i", 0.4376, 0.3898, 0.6422], ["C", "2i", 0.4613, 0.9719, 0.2079], ["H", "2i", -0.031, 0.8897, 0.2032], ["H", "2i", 0.0102, 0.4253, 0.7161], ["H", "2i", 0.1295, 0.3435, 0.4831], ["H", "2i", 0.1696, 0.2752, 0.0214], ["H", "2i", 0.161, 0.0676, 0.6692], ["H", "2i", 0.1898, 0.435, 0.1399], ["H", "2i", 0.1843, 0.7608, 0.06], ["H", "2i", 0.2618, 0.0975, 0.9004], ["H", "2i", 0.2828, 0.652, 0.441], ["H", "2i", 0.3559, 0.1974, 0.3475], ["H", "2i", 0.3768, 0.8868, 0.5376], ["H", "2i", 0.4001, 0.6938, 0.8983], ["H", "2i", 0.4032, 0.4418, 0.2465], ["H", "2i", 0.4476, 0.9706, 0.7545], ["O", "2i", -0.0055, 0.7181, 0.9647], ["O", "2i", 0.3685, 0.5749, 0.3842], ["O", "2i", 0.3668, 0.2866, 0.6027], ["O", "2i", 0.43, 0.2426, -0.0012], ["N", "2i", 0.1369, 0.7596, 0.5237], ["N", "2i", 0.4676, 0.8251, 0.0771]], "relaxed_in": "r²SCAN+rVV10", "starting_structure": "a measured one from the Crystallography Open Database"}, "values": {"band_gap_eV": 3.13, "gap_type": "indirect, but nearly direct", "valence_top_at": "zone-boundary point k = (0, 0.5, 0.5)", "conduction_bottom_at": "near k = (0.27, 0, −0.25)", "least_direct_gap_eV": 3.14, "least_direct_gap_at": "zone-boundary point k = (0.5, 0, 0)", "band_gap_with_spin_orbit_eV": 3.13}, "ground_state": {"method": "r²SCAN+rVV10", "program": "dft", "energy_above_hull_meV_per_atom": 243, "band_gap_eV": 2.42, "magnetic_order": "none"}, "notes_on_the_results": {"notes": ["Spin–orbit coupling doesn't change the gap in r²SCAN on this structure, and so is taken not to change HSE06's.", "The remaining notes are on the crystal's structure and ground state.", "Its volume ends 7% smaller than in the measured structure from which it began. The calculation leaves out thermal and zero-point expansion."]}, "run_times": {"this_property": ["HSE06 single point with band energies (74 atoms, 18 k-points, bands at 7 k-points): 71 s on 32 vCPUs (Intel Xeon).", "r²SCAN single point, 2 runs (74 atoms): 6 s (18 k-points) and 39 s (72 k-points) on 16 vCPUs.", "r²SCAN single point with band energies, 2 runs (74 atoms, 18 k-points): 19 s (bands at 53 k-points) and 44 s (bands at 36 k-points) on 16 vCPUs.", "r²SCAN+SOC single point with band energies (74 atoms, 18 k-points, with a search for the band edges over many further k-points): 29 s on 16 vCPUs (AMD EPYC).", "Together these used 74 vCPU-minutes.", "Of these, the runs added for a study of the band edges with spin–orbit coupling (methods run: r²SCAN, r²SCAN+SOC) used 37 vCPU-minutes.", "A calculation may also rest on runs that weren't added for it."]}}